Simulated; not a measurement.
{"formula": "C25H27N3O4", "space_group": "P1", "property": "electric field gradients and quadrupole couplings", "method": {"name": "r²SCAN+rVV10", "program": "dft", "known_error": "In our tests on 74 crystals, 83 quadrupole couplings of various elements lay typically 10% from the measured ones, and within 25% four times in five, though small ones can be far off."}, "notes": ["The gradients are for atoms at rest. Vzz is the tensor's principal value of largest size. A coupling is the size of eQVzz/h, for the isotope's tabulated quadrupole moment Q (Stone, IAEA, INDC(NDS)-0833, 2021). A site's number counts its element's sites in the structure's order.", "Our tests had no ²H, and no ¹⁴N in a molecule. Where water or a CH₃, NH₃ or NH₄ group turns, a measured coupling is an average, and can be far smaller.", "The remaining notes are on the crystal's structure and ground state.", "In a crystal of molecules, the gap in r²SCAN+rVV10 was typically 35 to 45% narrower than by G₀W₀ in our tests."], "caution": "Some of these results are doubtful; see the notes after them.", "structure": {"cell": {"a": 5.416, "b": 9.976, "c": 10.288, "alpha": 97.84, "beta": 100.97, "gamma": 89.32}, "sites": [["C", "1a", 0, 0, 0], ["C", "1a", -0.0058, 0.2642, 0.7664], ["C", "1a", 0.0046, 0.0361, 0.1502], ["C", "1a", 0.0135, 0.5194, 0.1194], ["C", "1a", 0.066, 0.1534, 0.8315], ["C", "1a", 0.0838, 0.6793, 0.973], ["C", "1a", 0.1318, 0.219, 0.3443], ["C", "1a", 0.1497, 0.5625, 0.0304], ["C", "1a", 0.1338, 0.9291, 0.4997], ["C", "1a", 0.174, 0.1522, 0.222], ["C", "1a", 0.18, 0.6777, 0.511], ["C", "1a", 0.2902, 0.3235, 0.4152], ["C", "1a", 0.3053, 0.8076, 0.4936], ["C", "1a", 0.3778, 0.1942, 0.1724], ["C", "1a", 0.4061, 0.7908, 0.3643], ["C", "1a", 0.4944, 0.364, 0.3648], ["C", "1a", 0.5364, 0.2989, 0.2429], ["C", "1a", 0.529, 0.8508, 0.7251], ["C", "1a", 0.6554, 0.2926, 0.8882], ["C", "1a", 0.745, 0.7123, 0.0945], ["C", "1a", 0.7859, 0.3348, 0.797], ["C", "1a", 0.8061, 0.8831, 0.9441], ["C", "1a", 0.81, 0.5946, 0.1507], ["C", "1a", 0.8803, 0.7554, 0.0051], ["C", "1a", 0.9293, 0.1185, 0.9247], ["H", "1a", -0.016, 0.9166, 0.4111], ["H", "1a", 0.0608, 0.9455, 0.1971], ["H", "1a", 0.0287, 0.6492, 0.4253], ["H", "1a", 0.0669, 0.4283, 0.1638], ["H", "1a", 0.0469, 0.9394, 0.5875], ["H", "1a", 0.0958, 0.2972, 0.6951], ["H", "1a", 0.1019, 0.6879, 0.6017], ["H", "1a", 0.1837, 0.9641, 0.9816], ["H", "1a", 0.1915, 0.7109, 0.9032], ["H", "1a", 0.2259, 0.0931, 0.8118], ["H", "1a", 0.2512, 0.3751, 0.5089], ["H", "1a", 0.2395, 0.0215, 0.4993], ["H", "1a", 0.3103, 0.5057, 0.0061], ["H", "1a", 0.2539, 0.7609, 0.2794], ["H", "1a", 0.3171, 0.597, 0.5153], ["H", "1a", 0.4184, 0.1462, 0.0779], ["H", "1a", 0.492, 0.8854, 0.351], ["H", "1a", 0.4916, 0.347, 0.9116], ["H", "1a", 0.548, 0.7122, 0.3666], ["H", "1a", 0.6187, 0.4453, 0.4204], ["H", "1a", 0.5851, 0.7703, 0.1189], ["H", "1a", 0.626, 0.9167, 0.969], ["H", "1a", 0.6945, 0.3277, 0.2016], ["H", "1a", 0.6996, 0.5616, 0.2183], ["H", "1a", 0.8127, 0.0574, 0.1654], ["H", "1a", 0.9136, 0.843, 0.7535], ["H", "1a", 0.9717, 0.1891, 0.3836], ["O", "1a", 0.3366, 0.8619, 0.7723], ["O", "1a", 0.516, 0.5124, 0.7643], ["O", "1a", 0.5382, 0.8329, 0.5949], ["O", "1a", 0.8311, 0.4942, 0.6609], ["N", "1a", 0.7054, 0.4558, 0.7364], ["N", "1a", 0.7254, 0.1864, 0.9504], ["N", "1a", 0.7645, 0.8599, 0.7995]], "relaxed_in": "r²SCAN+rVV10", "starting_structure": "a measured one from the Crystallography Open Database"}, "values": {"sites": {"C1": {"Vzz_1e21_V_per_m2": -0.87, "asymmetry": 0.49}, "C2": {"Vzz_1e21_V_per_m2": 3.8, "asymmetry": 0.19}, "C3": {"Vzz_1e21_V_per_m2": 0.82, "asymmetry": 0.92}, "C4": {"Vzz_1e21_V_per_m2": 3.02, "asymmetry": 0.08}, "C5": {"Vzz_1e21_V_per_m2": 2.98, "asymmetry": 0.12}, "C6": {"Vzz_1e21_V_per_m2": 3.02, "asymmetry": 0.05}, "C7": {"Vzz_1e21_V_per_m2": 2.71, "asymmetry": 0.18}, "C8": {"Vzz_1e21_V_per_m2": 3.0, "asymmetry": 0.14}, "C9": {"Vzz_1e21_V_per_m2": 0.68, "asymmetry": 0.72}, "C10": {"Vzz_1e21_V_per_m2": 2.92, "asymmetry": 0.36}, "C11": {"Vzz_1e21_V_per_m2": 0.82, "asymmetry": 0.53}, "C12": {"Vzz_1e21_V_per_m2": 2.93, "asymmetry": 0.18}, "C13": {"Vzz_1e21_V_per_m2": 4.96, "asymmetry": 0.04}, "C14": {"Vzz_1e21_V_per_m2": 2.93, "asymmetry": 0.02}, "C15": {"Vzz_1e21_V_per_m2": 0.59, "asymmetry": 0.26}, "C16": {"Vzz_1e21_V_per_m2": 2.85, "asymmetry": 0.14}, "C17": {"Vzz_1e21_V_per_m2": 3.08, "asymmetry": 0.11}, "C18": {"Vzz_1e21_V_per_m2": 2.25, "asymmetry": 0.94}, "C19": {"Vzz_1e21_V_per_m2": 3.33, "asymmetry": 0.5}, "C20": {"Vzz_1e21_V_per_m2": 2.81, "asymmetry": 0.2}, "C21": {"Vzz_1e21_V_per_m2": -2.9, "asymmetry": 0.7}, "C22": {"Vzz_1e21_V_per_m2": 2.54, "asymmetry": 0.56}, "C23": {"Vzz_1e21_V_per_m2": 2.94, "asymmetry": 0.16}, "C24": {"Vzz_1e21_V_per_m2": 2.67, "asymmetry": 0.43}, "C25": {"Vzz_1e21_V_per_m2": 3.58, "asymmetry": 0.46}, "H1": {"Vzz_1e21_V_per_m2": 2.81, "asymmetry": 0.03, "isotope": "2H", "quadrupole_coupling_size_MHz": 0.194, "highest_NQR_line_MHz": 0.147}, "H2": {"Vzz_1e21_V_per_m2": 2.72, "asymmetry": 0.03, "isotope": "2H", "quadrupole_coupling_size_MHz": 0.188, "highest_NQR_line_MHz": 0.143}, "H3": {"Vzz_1e21_V_per_m2": 2.82, "asymmetry": 0.04, "isotope": "2H", "quadrupole_coupling_size_MHz": 0.195, "highest_NQR_line_MHz": 0.148}, "H4": {"Vzz_1e21_V_per_m2": 2.85, "asymmetry": 0.06, "isotope": "2H", "quadrupole_coupling_size_MHz": 0.197, "highest_NQR_line_MHz": 0.151}, "H5": {"Vzz_1e21_V_per_m2": 2.87, "asymmetry": 0.03, "isotope": "2H", "quadrupole_coupling_size_MHz": 0.199, "highest_NQR_line_MHz": 0.151}, "H6": {"Vzz_1e21_V_per_m2": 2.86, "asymmetry": 0.03, "isotope": "2H", "quadrupole_coupling_size_MHz": 0.198, "highest_NQR_line_MHz": 0.15}, "H7": {"Vzz_1e21_V_per_m2": 2.85, "asymmetry": 0.03, "isotope": "2H", "quadrupole_coupling_size_MHz": 0.197, "highest_NQR_line_MHz": 0.149}, "H8": {"Vzz_1e21_V_per_m2": 2.64, "asymmetry": 0.03, "isotope": "2H", "quadrupole_coupling_size_MHz": 0.182, "highest_NQR_line_MHz": 0.138}, "H9": {"Vzz_1e21_V_per_m2": 2.73, "asymmetry": 0.07, "isotope": "2H", "quadrupole_coupling_size_MHz": 0.189, "highest_NQR_line_MHz": 0.145}, "H10": {"Vzz_1e21_V_per_m2": 2.78, "asymmetry": 0.07, "isotope": "2H", "quadrupole_coupling_size_MHz": 0.192, "highest_NQR_line_MHz": 0.148}, "H11": {"Vzz_1e21_V_per_m2": 2.86, "asymmetry": 0.06, "isotope": "2H", "quadrupole_coupling_size_MHz": 0.198, "highest_NQR_line_MHz": 0.152}, "H12": {"Vzz_1e21_V_per_m2": 2.79, "asymmetry": 0.03, "isotope": "2H", "quadrupole_coupling_size_MHz": 0.193, "highest_NQR_line_MHz": 0.146}, "H13": {"Vzz_1e21_V_per_m2": 2.94, "asymmetry": 0.05, "isotope": "2H", "quadrupole_coupling_size_MHz": 0.203, "highest_NQR_line_MHz": 0.155}, "H14": {"Vzz_1e21_V_per_m2": 2.78, "asymmetry": 0.03, "isotope": "2H", "quadrupole_coupling_size_MHz": 0.192, "highest_NQR_line_MHz": 0.145}, "H15": {"Vzz_1e21_V_per_m2": 2.85, "asymmetry": 0.04, "isotope": "2H", "quadrupole_coupling_size_MHz": 0.197, "highest_NQR_line_MHz": 0.15}, "H16": {"Vzz_1e21_V_per_m2": 2.82, "asymmetry": 0.05, "isotope": "2H", "quadrupole_coupling_size_MHz": 0.195, "highest_NQR_line_MHz": 0.148}, "H17": {"Vzz_1e21_V_per_m2": 2.79, "asymmetry": 0.03, "isotope": "2H", "quadrupole_coupling_size_MHz": 0.193, "highest_NQR_line_MHz": 0.146}, "H18": {"Vzz_1e21_V_per_m2": 2.83, "asymmetry": 0.04, "isotope": "2H", "quadrupole_coupling_size_MHz": 0.195, "highest_NQR_line_MHz": 0.149}, "H19": {"Vzz_1e21_V_per_m2": 2.83, "asymmetry": 0.03, "isotope": "2H", "quadrupole_coupling_size_MHz": 0.196, "highest_NQR_line_MHz": 0.148}, "H20": {"Vzz_1e21_V_per_m2": 2.85, "asymmetry": 0.06, "isotope": "2H", "quadrupole_coupling_size_MHz": 0.197, "highest_NQR_line_MHz": 0.151}, "H21": {"Vzz_1e21_V_per_m2": 2.87, "asymmetry": 0.07, "isotope": "2H", "quadrupole_coupling_size_MHz": 0.198, "highest_NQR_line_MHz": 0.152}, "H22": {"Vzz_1e21_V_per_m2": 2.64, "asymmetry": 0.05, "isotope": "2H", "quadrupole_coupling_size_MHz": 0.182, "highest_NQR_line_MHz": 0.139}, "H23": {"Vzz_1e21_V_per_m2": 2.89, "asymmetry": 0.05, "isotope": "2H", "quadrupole_coupling_size_MHz": 0.2, "highest_NQR_line_MHz": 0.152}, "H24": {"Vzz_1e21_V_per_m2": 2.89, "asymmetry": 0.06, "isotope": "2H", "quadrupole_coupling_size_MHz": 0.2, "highest_NQR_line_MHz": 0.153}, "H25": {"Vzz_1e21_V_per_m2": 2.69, "asymmetry": 0.06, "isotope": "2H", "quadrupole_coupling_size_MHz": 0.186, "highest_NQR_line_MHz": 0.142}, "H26": {"Vzz_1e21_V_per_m2": 3.52, "asymmetry": 0.19, "isotope": "2H", "quadrupole_coupling_size_MHz": 0.243, "highest_NQR_line_MHz": 0.194}, "H27": {"Vzz_1e21_V_per_m2": 2.86, "asymmetry": 0.07, "isotope": "2H", "quadrupole_coupling_size_MHz": 0.198, "highest_NQR_line_MHz": 0.152}, "O1": {"Vzz_1e21_V_per_m2": -12.9, "asymmetry": 0.64, "isotope": "17O", "quadrupole_coupling_size_MHz": 7.98, "highest_NQR_line_MHz": 2.24}, "O2": {"Vzz_1e21_V_per_m2": -22.4, "asymmetry": 0.65, "isotope": "17O", "quadrupole_coupling_size_MHz": 13.9, "highest_NQR_line_MHz": 3.89}, "O3": {"Vzz_1e21_V_per_m2": 16.4, "asymmetry": 0.52, "isotope": "17O", "quadrupole_coupling_size_MHz": 10.2, "highest_NQR_line_MHz": 2.91}, "O4": {"Vzz_1e21_V_per_m2": -22.3, "asymmetry": 0.64, "isotope": "17O", "quadrupole_coupling_size_MHz": 13.8, "highest_NQR_line_MHz": 3.88}, "N1": {"Vzz_1e21_V_per_m2": -2.15, "asymmetry": 0.04, "Vzz_axis": "at 62° to its shortest bond (to O)", "isotope": "14N", "quadrupole_coupling_size_MHz": 1.06, "highest_NQR_line_MHz": 0.805}, "N2": {"Vzz_1e21_V_per_m2": -9.95, "asymmetry": 0.26, "Vzz_axis": "at 60° to its shortest bond (to C)", "isotope": "14N", "quadrupole_coupling_size_MHz": 4.92, "highest_NQR_line_MHz": 4.01}, "N3": {"Vzz_1e21_V_per_m2": -9.74, "asymmetry": 0.16, "Vzz_axis": "at 89° to the line to its nearest atom, an H", "isotope": "14N", "quadrupole_coupling_size_MHz": 4.81, "highest_NQR_line_MHz": 3.8}}}, "ground_state": {"method": "r²SCAN+rVV10", "program": "dft", "energy_above_hull_meV_per_atom": 216, "magnetic_order": "none"}, "notes_on_the_results": {"notes": ["By Löwdin's projections, N1's p orbital along the axis of Vzz holds 1.12 electrons, and the two across it 1.06 each on average; N2's p orbital along the axis of Vzz holds 1.61 electrons, and the two across it 1.14 each on average; N3's p orbital along the axis of Vzz holds 1.67 electrons, and the two across it 1.22 each on average. These counts move charge from anions to cations, so they compare only between sites with like neighbours, and to about 0.03 electron. In our tests such counts followed large changes of a gradient, but not always those of about 10%.", "Where the asymmetry is near 1, Vzz's sign and axis say little."]}, "run_times": {"this_property": ["r²SCAN+rVV10 single point with electric field gradients (59 atoms, 72 k-points): 48 s on 16 vCPUs (Intel Xeon).", "r²SCAN+rVV10 single point (59 atoms, 72 k-points): 61 s on 16 vCPUs (Intel Xeon).", "Together these used 29 vCPU-minutes."]}}